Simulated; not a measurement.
{"material": "amorphous SiO₂/largely crystalline HfO₂ with an oxide layer of 50% Lu and 50% Nb", "family": "dipole layers between amorphous silica and largely crystalline hafnia", "design": {"dopant": "Nb", "codopant": "Lu", "share": 50}, "added_cations_1e14_per_cm2": {"Lu": 3.63, "Nb": 3.63}, "method": "Learned potentials made this structure. NEP89 quenched the two films, and PET-MAD relaxed them, and then, with every mass set to 25 u, melted the middle of the stack at 5000 K, held it at 3200 K for 4.5 ps, cooled it to 1400 K in 9 ps and then to 100 K, and relaxed it. r²SCAN at 500 eV (PAW, Γ point, dipole correction) then relaxed it for up to 12 steps, towards 0.12 eV/Å. Atoms tagged 0 stayed where the potentials put them, and those tagged 2 moved as one body. The undoped stacks' and crystalline oxides' values were calculated beforehand in the DFT code, with the same PAW files. A threshold shift is the vacuum step of a blank, which is the same stack with a layer of HfO₂, less this stack's.", "check_against_measurements": "This method missed its check: for six elements, differences between mean shifts were 0.32 V off, where 0.25 was allowed and predicting no change gives 0.44. That supports a large change's direction, and not its size. The other quantities are unchecked. No measured shift was compared for Lu. No measured shift was compared for Nb.", "limits": "There is no silicon channel, gate metal or fixed charge, and the layer was put at the interface by hand. The potentials have no explicit long-range electrostatics. PET-MAD's energies favour large dipoles more than r²SCAN's do, so it probably exaggerates differences between layers. The slab's free faces can set its gap. The melt's height is fixed by an assumed volume for each oxide, which the added thickness mostly repeats.", "note": "This is one small glass. Its step scatters from glass to glass by 0.6 to 1.2 V, depending on the layer, so only the mean of many is a prediction. A state's shares are as the DFT code divides it among the atoms, and another division would give other shares.", "zero_of_the_shifts": "The blank only adds HfO₂ to HfO₂, which should shift nothing, yet its vacuum step lies 0.26 ± 0.05 V from that of the stack with no layer, for an unknown cause. So the zero of these shifts is unsure by about that much, and those from the blank were mostly more negative than the measured ones.", "threshold_shift_of_all_cells_V": {"mean": 0.104, "standard_error": 0.074, "cells": 128, "mean_from_the_stack_with_no_layer": 0.369}, "r2SCAN": {"vacuum_step_hafnia_less_silica_eV": -0.982, "slab_gap_eV": 3.384, "highest_filled_state_shares": {"O": 0.95, "Si": 0.0, "Hf": 0.05, "Nb": 0.0, "Lu": 0.0}, "lowest_empty_state_shares": {"O": 0.3, "Si": 0.02, "Hf": 0.02, "Nb": 0.66, "Lu": 0.0}, "threshold_shift_V": -0.567, "largest_force_left_eV_per_angstrom": 0.146, "dopants": {"Lu": {"effective_coordination_number": 4.95, "oxygen_bond_angstrom": 2.197, "share_of_its_oxygens_on_Si": 0.69, "share_of_its_oxygens_on_Hf": 0.31}, "Nb": {"effective_coordination_number": 5.01, "oxygen_bond_angstrom": 1.943, "share_of_its_oxygens_on_Si": 0.3, "share_of_its_oxygens_on_Hf": 0.7}}, "Si_O_Si_bridges": 40, "oxygens_on_one_Si": 16, "O_O_bonds": 0}, "structure_from_the_learned_potentials": {"cell_angstrom": [10.5, 10.5, 29.0], "elements": "O O Si O O O O O O O Si O O O Si Si O O Si Si O O Si Si O O Si O Si Si O Si Si Si Si Si O Si Si O Si O Si O O O O O Si O O O O O O Si O O O O O O O Si O O Si O O O O O Hf O O Hf O O O O O Hf Hf Hf O Hf O O O O Hf O O O Hf O O Hf Hf O O O O O O O Hf O O O Hf Hf Hf O O O O O O O O Hf O O O Hf Hf Hf O Hf O Hf O O Hf O O O O Hf Hf Hf O O Nb O O O O O Lu O O O O O Lu Nb Nb O Lu Nb O Lu O O O O", "tags": "010111010010110100001001011111000111000000000101000011110111110111111000211212212211112222212211112211211212211121122121221121121222211211221221111111111111111111111111", "positions_angstrom": [[8.918, 8.432, 8.265], [5.193, 0.315, 10.962], [9.775, 1.052, 7.032], [7.4, 9.924, 9.929], [9.493, 8.894, 10.892], [8.65, 10.32, 15.945], [4.837, 8.443, 7.863], [8.613, 5.439, 16.006], [6.283, 1.078, 8.479], [0.777, 1.049, 6.444], [7.669, 6.411, 11.703], [5.702, 6.305, 5.435], [0.505, 0.682, 11.158], [4.692, 6.508, 9.796], [7.134, 6.383, 6.307], [9.906, 8.27, 12.307], [3.78, 4.45, 5.18], [2.109, 9.531, 5.319], [1.842, 8.138, 6.161], [5.511, 2.351, 7.834], [3.722, 8.009, 15.883], [2.535, 3.349, 7.134], [4.111, 5.93, 5.831], [9.444, 4.398, 10.2], [6.579, 3.515, 7.611], [9.857, 9.21, 13.592], [0.282, 1.65, 9.888], [2.622, 5.94, 11.407], [9.738, 6.356, 16.788], [8.349, 8.661, 9.773], [4.159, 5.885, 7.455], [8.142, 3.76, 7.333], [2.794, 3.078, 8.703], [1.629, 1.054, 12.31], [3.725, 5.334, 10.349], [1.008, 6.076, 11.581], [8.94, 2.442, 6.732], [2.239, 0.499, 6.018], [9.228, 8.556, 6.675], [8.087, 7.658, 5.905], [5.133, 6.892, 8.298], [8.111, 5.044, 6.308], [3.501, 2.99, 5.869], [4.367, 2.756, 8.902], [4.866, 2.257, 6.359], [10.122, 2.991, 10.542], [2.849, 6.98, 5.512], [8.25, 4.87, 11.278], [3.508, 9.333, 8.193], [3.264, 0.193, 7.299], [6.653, 6.576, 7.849], [2.259, 8.384, 7.73], [7.59, 7.314, 10.364], [0.638, 5.134, 12.824], [2.811, 10.484, 12.141], [4.008, 9.749, 11.325], [0.204, 7.961, 6.217], [2.687, 4.535, 9.406], [7.079, 2.052, 10.863], [6.371, 6.102, 12.556], [4.486, 8.53, 12.255], [0.85, 7.62, 12.018], [8.663, 4.085, 8.844], [6.495, 0.763, 10.104], [3.413, 9.465, 9.794], [0.044, 5.615, 10.322], [4.495, 2.202, 14.752], [1.734, 2.03, 9.26], [4.143, 0.642, 14.755], [9.102, 10.183, 6.422], [2.8, 1.732, 5.087], [9.939, 0.973, 8.652], [10.491, 7.872, 23.487], [5.4, 10.259, 20.194], [8.71, 4.58, 20.237], [6.99, 2.624, 23.489], [1.57, 4.092, 16.922], [1.743, 3.917, 23.861], [3.49, 1.149, 22.099], [1.709, 10.38, 20.316], [10.489, 9.123, 21.903], [3.49, 2.622, 23.487], [8.866, 1.192, 17.724], [1.514, 1.039, 18.657], [7.693, 4.124, 14.102], [5.513, 6.146, 18.16], [8.741, 1.478, 23.913], [3.49, 6.4, 22.101], [6.992, 6.399, 22.101], [8.739, 9.167, 23.861], [8.741, 5.286, 22.388], [8.723, 10.188, 20.372], [10.491, 6.401, 22.097], [1.739, 1.476, 23.911], [3.552, 9.969, 16.254], [5.334, 5.057, 20.17], [3.453, 5.797, 14.279], [0.08, 4.225, 19.531], [3.491, 7.873, 23.488], [5.24, 1.476, 23.913], [3.401, 10.244, 18.37], [8.841, 7.693, 19.807], [10.49, 1.15, 22.1], [5.497, 10.194, 16.846], [0.04, 3.441, 14.667], [5.241, 6.726, 23.913], [10.422, 8.892, 19.826], [6.99, 9.122, 21.904], [10.49, 3.874, 21.907], [5.522, 2.754, 15.883], [7.25, 8.824, 19.818], [9.629, 5.042, 14.221], [6.992, 7.872, 23.488], [1.681, 7.936, 19.414], [10.426, 10.264, 18.326], [5.236, 3.917, 23.862], [8.737, 3.919, 23.863], [7.466, 10.13, 18.214], [6.991, 1.15, 22.101], [7.324, 1.904, 19.021], [8.743, 6.726, 23.913], [5.24, 0.036, 22.388], [4.939, 7.674, 19.509], [1.742, 5.151, 20.288], [3.49, 3.873, 21.903], [5.584, 0.837, 18.56], [6.915, 3.676, 19.801], [1.739, 0.037, 22.386], [3.64, 5.402, 18.039], [5.24, 5.287, 22.389], [5.24, 9.167, 23.861], [8.739, 0.038, 22.388], [6.99, 3.872, 21.905], [8.072, 2.72, 16.635], [3.365, 8.825, 19.834], [1.738, 9.167, 23.859], [2.011, 2.762, 19.492], [10.239, 5.674, 18.151], [3.49, 9.121, 21.904], [10.49, 2.623, 23.489], [3.442, 4.12, 19.678], [1.74, 5.287, 22.389], [1.739, 6.726, 23.913], [10.19, 2.372, 18.744], [0.001, 10.267, 15.086], [0.389, 6.238, 15.573], [6.894, 4.647, 18.068], [3.033, 3.012, 14.85], [2.441, 1.343, 16.832], [4.861, 2.629, 19.224], [3.124, 4.145, 12.932], [9.152, 7.874, 16.733], [10.478, 1.391, 16.266], [1.388, 9.436, 15.838], [0.959, 0.875, 13.837], [6.612, 8.279, 15.009], [4.962, 7.311, 13.907], [6.977, 4.1, 15.979], [1.384, 2.726, 15.815], [8.901, 6.964, 12.682], [2.605, 6.132, 16.136], [7.413, 8.866, 16.502], [5.743, 5.622, 16.123], [6.466, 3.61, 12.114], [2.085, 2.556, 12.155], [4.598, 4.372, 11.288], [4.976, 2.839, 13.354], [6.821, 7.717, 17.914]]}, "structure_after_r2SCAN": {"cell_angstrom": [10.5, 10.5, 29.0], "elements": "O O Si O O O O O O O Si O O O Si Si O O Si Si O O Si Si O O Si O Si Si O Si Si Si Si Si O Si Si O Si O Si O O O O O Si O O O O O O Si O O O O O O O Si O O Si O O O O O Hf O O Hf O O O O O Hf Hf Hf O Hf O O O O Hf O O O Hf O O Hf Hf O O O O O O O Hf O O O Hf Hf Hf O O O O O O O O Hf O O O Hf Hf Hf O Hf O Hf O O Hf O O O O Hf Hf Hf O O Nb O O O O O Lu O O O O O Lu Nb Nb O Lu Nb O Lu O O O O", "tags": "010111010010110100001001011111000111000000000101000011110111110111111000211212212211112222212211112211211212211121122121221121121222211211221221111111111111111111111111", "positions_angstrom": [[8.918, 8.432, 8.265], [5.172, 0.32, 10.955], [9.775, 1.052, 7.032], [7.332, 9.856, 9.904], [9.459, 8.908, 10.891], [8.698, 10.35, 15.765], [4.837, 8.443, 7.863], [8.729, 5.441, 15.78], [6.283, 1.078, 8.479], [0.777, 1.049, 6.444], [7.738, 6.348, 11.642], [5.702, 6.305, 5.435], [0.526, 0.645, 11.16], [4.754, 6.471, 9.792], [7.134, 6.383, 6.307], [9.94, 8.224, 12.248], [3.78, 4.45, 5.18], [2.109, 9.531, 5.319], [1.842, 8.138, 6.161], [5.511, 2.351, 7.834], [3.999, 7.908, 15.804], [2.535, 3.349, 7.134], [4.111, 5.93, 5.831], [9.522, 4.381, 10.15], [6.579, 3.515, 7.611], [9.938, 9.102, 13.569], [0.316, 1.612, 9.89], [2.692, 5.984, 11.345], [9.855, 6.438, 16.47], [8.335, 8.639, 9.763], [4.159, 5.885, 7.455], [8.142, 3.76, 7.333], [2.794, 3.078, 8.703], [1.648, 0.918, 12.35], [3.769, 5.308, 10.324], [1.076, 6.069, 11.443], [8.94, 2.442, 6.732], [2.239, 0.499, 6.018], [9.228, 8.556, 6.675], [8.087, 7.658, 5.905], [5.133, 6.892, 8.298], [8.111, 5.044, 6.308], [3.501, 2.99, 5.869], [4.367, 2.756, 8.902], [4.866, 2.257, 6.359], [10.194, 2.984, 10.516], [2.849, 6.98, 5.512], [8.362, 4.827, 11.259], [3.508, 9.333, 8.193], [3.264, 0.193, 7.299], [6.653, 6.576, 7.849], [2.259, 8.384, 7.73], [7.633, 7.252, 10.319], [0.731, 5.051, 12.63], [2.806, 10.327, 12.144], [4.04, 9.695, 11.309], [0.204, 7.961, 6.217], [2.687, 4.535, 9.397], [7.123, 1.998, 10.837], [6.434, 5.984, 12.458], [4.581, 8.463, 12.178], [0.875, 7.596, 11.9], [8.663, 4.085, 8.844], [6.485, 0.73, 10.095], [3.419, 9.438, 9.787], [0.103, 5.62, 10.182], [4.576, 2.228, 14.745], [1.767, 2.0, 9.26], [4.225, 0.672, 14.59], [9.102, 10.183, 6.422], [2.8, 1.732, 5.087], [9.939, 0.973, 8.652], [10.737, 7.73, 23.16], [5.587, 10.174, 19.915], [8.98, 4.473, 19.843], [7.236, 2.482, 23.162], [1.348, 3.832, 17.024], [1.989, 3.776, 23.534], [3.736, 1.007, 21.772], [1.946, 10.207, 19.999], [10.735, 8.982, 21.576], [3.737, 2.481, 23.16], [9.025, 1.048, 17.651], [1.666, 0.95, 18.447], [7.859, 3.963, 13.94], [5.676, 6.083, 17.773], [8.987, 1.336, 23.586], [3.736, 6.258, 21.774], [7.238, 6.257, 21.774], [8.985, 9.025, 23.534], [8.987, 5.145, 22.061], [8.981, 10.069, 20.015], [10.738, 6.26, 21.77], [1.986, 1.334, 23.584], [3.674, 9.902, 16.015], [5.549, 4.977, 19.859], [3.429, 5.792, 14.2], [0.354, 4.174, 19.058], [3.737, 7.731, 23.161], [5.486, 1.335, 23.586], [3.69, 10.185, 18.084], [9.02, 7.563, 19.526], [10.736, 1.008, 21.773], [5.709, 10.092, 16.495], [0.198, 3.35, 14.463], [5.487, 6.585, 23.586], [10.64, 8.699, 19.499], [7.236, 8.98, 21.577], [10.736, 3.732, 21.58], [5.68, 2.602, 15.888], [7.428, 8.674, 19.503], [9.743, 4.943, 14.019], [7.238, 7.73, 23.161], [1.97, 7.839, 19.004], [10.623, 10.07, 18.005], [5.482, 3.776, 23.534], [8.983, 3.777, 23.536], [7.558, 10.037, 17.995], [7.237, 1.008, 21.774], [7.491, 1.81, 18.836], [8.989, 6.584, 23.586], [5.486, -0.105, 22.061], [5.254, 7.629, 19.182], [1.951, 5.049, 19.938], [3.736, 3.731, 21.576], [5.753, 0.757, 18.28], [7.164, 3.633, 19.497], [1.985, -0.105, 22.059], [3.803, 5.3, 17.718], [5.486, 5.145, 22.062], [5.486, 9.025, 23.534], [8.985, -0.104, 22.061], [7.236, 3.73, 21.578], [8.312, 2.668, 16.512], [3.621, 8.735, 19.514], [1.985, 9.026, 23.532], [2.273, 2.618, 19.272], [10.437, 5.857, 17.851], [3.737, 8.98, 21.577], [10.737, 2.481, 23.162], [3.681, 4.003, 19.376], [1.986, 5.146, 22.062], [1.985, 6.585, 23.586], [10.388, 2.166, 18.654], [0.098, 9.994, 15.128], [0.498, 6.169, 15.269], [7.06, 4.616, 17.769], [3.139, 3.072, 14.925], [2.557, 1.212, 16.618], [5.066, 2.55, 18.905], [3.106, 4.11, 12.909], [9.4, 7.999, 16.307], [10.612, 1.245, 16.16], [1.629, 9.188, 15.708], [1.004, 0.674, 13.867], [6.757, 8.264, 14.637], [5.055, 7.172, 13.795], [7.16, 3.964, 15.799], [1.402, 2.609, 15.704], [8.96, 6.902, 12.619], [2.629, 6.251, 16.03], [7.413, 8.918, 16.168], [5.916, 5.505, 15.774], [6.511, 3.584, 12.059], [2.144, 2.414, 12.258], [4.594, 4.306, 11.254], [5.05, 2.945, 13.387], [7.066, 7.59, 17.496]]}, "run_times": ["melt and quench of 2 cells with the learned potential PET-MAD, 64 runs (168 atoms): 2,389 to 7,216 s each on 4 vCPUs (AMD EPYC, Intel Xeon).", "r²SCAN relaxation, 128 runs (168 atoms): 129 to 948 s each on 16 vCPUs (AMD EPYC, Intel Xeon).", "HSE06 single point, 4 runs (168 atoms): 418 to 875 s each on 16 vCPUs (AMD EPYC, Intel Xeon)."]}